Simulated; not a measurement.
{"formula": "Ag2Pd3Se6", "space_group": "C2/m", "property": "relaxed structure and formation energy", "method": {"name": "r²SCAN", "program": "dft", "known_error": "On compounds other than oxides and halides in our tests, it missed measured formation enthalpies by 0.06 eV per atom and volumes by 1.6% on average. Its competing phases and elements may have used any of our builds. Put on one zero, their energies agreed within 0.13 meV per atom in nine of ten, but about one magnetic run in fifty ended in another state."}, "notes": ["A learned potential took the relaxation's first steps, and DFT finished it. No distortion of lower symmetry was looked for, except any that an order of spins or orbitals brings, so the crystal may be unstable against one.", "The hull is built from a list of measured and predicted phases of these elements, in the same method. Most of those were relaxed by a learned potential and then loosely by DFT, which in a few left the potential's cell as it was.", "In our tests the cohesive energies of 22 transition metals missed by 0.4 eV per atom on average, and a compound carries its elements' errors in proportion.", "The states at the Fermi level are averaged over about 0.1 eV.", "A label such as Pd1 counts that element's sites, in the structure's order.", "The formation energy is relative to fcc Ag, fcc Pd (ferromagnetic in r²SCAN, unlike the real metal; the moments lower that metal by about 10 meV per Pd atom) and trigonal Se.", "Our list of phases has no other structure of this formula, so none was compared."], "values": {"formation_energy_eV_per_atom": -0.239, "energy_above_hull_meV_per_atom": 49, "cohesive_energy_eV_per_atom": 3.26, "band_gap_eV": 0.0, "states_at_fermi_level_per_eV_per_atom": 0.46, "unenhanced_sommerfeld_coefficient_mJ_per_K2_per_mol_of_atoms": 1.08, "density_g_per_cm3": 7.19, "volume_Å3_per_atom": 21.17, "magnetic_order": "none", "dimensions_of_bonding": 3, "is_polar": false, "nearest_neighbours_Å": {"Pd–Se": 2.5, "Ag–Se": 2.74}, "neighbours": {"Ag": "6 Se (2 at 2.74, 2 at 2.81 and 2 at 2.87 Å) [AgSe₆ octahedron, angles 80 to 101°]", "Pd1": "6 Se (2 at 2.50 and 4 at 2.58 Å) [PdSe₆ octahedron, angles 84 to 96°]", "Pd2": "6 Se (2 at 2.51, 2 at 2.54 and 2 at 2.63 Å) [PdSe₆ octahedron, angles 86 to 97°]", "Se1": "3 Pd (1 at 2.50 and 2 at 2.54 Å) and 2 Ag at 2.87 Å", "Se2": "3 Pd (1 at 2.51, 1 at 2.58 and 1 at 2.63 Å) and 2 Ag at 2.74 and 2.81 Å"}, "shortest_distances_of_other_pairs_Å": {"Pd–Pd": 3.67, "Ag–Ag": 3.72, "Ag–Pd": 3.87}, "lowest_mixture_of_other_formulas": [{"formula": "PdSe2", "space_group": "Pbca", "share_of_atoms": 0.545, "formation_energy_eV_per_atom": -0.325, "structure_is_from": "the Materials Project"}, {"formula": "Ag2Pd3Se4", "space_group": "P2_1/c", "share_of_atoms": 0.273, "formation_energy_eV_per_atom": -0.317, "structure_is_from": "our own calculations"}, {"formula": "Ag2Se", "space_group": "P2_12_12_1", "share_of_atoms": 0.182, "formation_energy_eV_per_atom": -0.132, "structure_is_from": "the Materials Project"}], "energy_above_that_mixture_meV_per_atom": 49}, "structure": {"cell": {"a": 6.468, "b": 11.17, "c": 6.772, "beta": 107.85}, "sites": [["Ag", "4g", 0, 0.1681, 0], ["Pd", "2c", 0, 0, 0.5], ["Pd", "4h", 0, 0.3356, 0.5], ["Se", "4i", 0.2601, 0, 0.2919], ["Se", "8j", 0.2257, 0.1721, 0.7171]], "relaxed_in": "r²SCAN", "before_relaxation": {"source": "a calculated one from the Alexandria database", "space_group": "C2/m", "cell": {"a": 6.538, "b": 11.284, "c": 6.82, "beta": 107.58}, "sites": [["Ag", "4g", 0, 0.1692, 0], ["Pd", "2c", 0, 0, 0.5], ["Pd", "4h", 0, 0.3364, 0.5], ["Se", "4i", 0.2594, 0, 0.2928], ["Se", "8j", 0.222, 0.1731, 0.7146]]}}, "notes_on_the_results": {"notes": ["Through its 6 Se, Ag shares edges with 3 Ag and 6 Pd, and corners with 6 Pd. Through its 6 Se, each Pd shares edges with 4 Ag and 6 Pd, and corners with 4 Ag.", "No lower state came from starting with parallel or opposed spins."]}, "run_times": {"relaxation_and_ground_state": ["The learned potential PET-MAD, first guess at the structure, which DFT may not use (11 atoms): 14 s on 4 vCPUs (Intel Xeon).", "r²SCAN single point, 4 runs (11 atoms): from 19 s (36 k-points, spin-polarised) to 36 s (192 k-points, light settings) on 4 vCPUs (Intel Xeon), summing to 1.9 min.", "r²SCAN single point, 9 runs: from 8 s (11 atoms, 160 k-points, spin-polarised, light settings) to 35 s (22 atoms, 80 k-points, spin-polarised, light settings) on 16 vCPUs, summing to 2.8 min.", "r²SCAN relaxation (11 atoms, 192 k-points, 6 steps): 24 s on 16 vCPUs (AMD EPYC).", "r²SCAN single point with band energies (11 atoms, 192 k-points, bands at 269 k-points): 27 s on 16 vCPUs (Intel Xeon).", "Together these used 67 vCPU-minutes."]}}